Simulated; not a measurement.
{"formula": "KCaAcCl6", "space_group": "P-31c", "property": "electric field gradients and quadrupole couplings", "method": {"name": "r²SCAN+rVV10", "program": "dft", "known_error": "In our tests on 74 crystals, 83 quadrupole couplings of various elements lay typically 10% from the measured ones, and within 25% four times in five, though small ones can be far off."}, "notes": ["The gradients are for atoms at rest. Vzz is the tensor's principal value of largest size. A coupling is the size of eQVzz/h, for the isotope's tabulated quadrupole moment Q (Stone, IAEA, INDC(NDS)-0833, 2021).", "We haven't compared a gradient at Ac with measurement, so the known error doesn't cover it.", "The values leave out spin–orbit coupling.", "The remaining notes are on the crystal's structure and ground state.", "The gap of a halide in r²SCAN+rVV10 is typically 25 to 35% too narrow, by our tests."], "structure": {"cell": {"a": 7.38, "c": 12.505}, "sites": [["K", "2b", 0, 0, 0], ["Ca", "2c", "1/3", "2/3", 0.25], ["Ac", "2d", "2/3", "1/3", 0.25], ["Cl", "12i", 0.0162, 0.3687, 0.1289]], "relaxed_in": "r²SCAN+rVV10", "starting_structure": "a calculated one from the Alexandria database"}, "values": {"sites": {"K": {"Vzz_1e21_V_per_m2": 0.58, "asymmetry": 0.0, "isotope": "39K", "quadrupole_coupling_size_MHz": 0.84, "highest_NQR_line_MHz": 0.42}, "Ca": {"Vzz_1e21_V_per_m2": 0.43, "asymmetry": 0.0, "isotope": "43Ca", "quadrupole_coupling_size_MHz": 0.421, "highest_NQR_line_MHz": 0.09}, "Ac": {"Vzz_1e21_V_per_m2": 14.7, "asymmetry": 0.0}, "Cl": {"Vzz_1e21_V_per_m2": -2.83, "asymmetry": 0.19, "Vzz_axis": "at 82° to its shortest bond (to Ca)", "isotope": "35Cl", "quadrupole_coupling_size_MHz": 5.58, "highest_NQR_line_MHz": 2.81}}}, "ground_state": {"method": "r²SCAN+rVV10", "program": "dft", "energy_above_hull_meV_per_atom": 101, "magnetic_order": "none"}, "notes_on_the_results": {"notes": ["By Löwdin's projections, Cl's p orbital along the axis of Vzz holds 1.87 electrons, and the two across it 1.82 each on average. These counts move charge from anions to cations, so they compare only between sites with like neighbours, and to about 0.03 electron. In our tests an imbalance of under 0.2 electron followed the gradient poorly."]}, "run_times": {"this_property": ["r²SCAN+rVV10 single point with electric field gradients (18 atoms, 75 k-points): 14 s on 16 vCPUs (Intel Xeon).", "r²SCAN+rVV10 single point (18 atoms, 75 k-points): 31 s on 16 vCPUs (Intel Xeon).", "Together these used 12 vCPU-minutes."]}}